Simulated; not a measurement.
{"formula": "Mn3Co", "space_group": "I4/mmm", "property": "magnetic ground state among collinear orders", "method": {"name": "r²SCAN", "program": "dft", "known_error": "On metals of V to Ni other than oxides and halides in our tests, it told rightly whether a magnet has a net moment or is an antiferromagnet in 82 of 96, made strong magnets' net moments 14% too large on average, and gave moments to 13 of 22 that have no magnetic order. Its competing phases and elements may have used one too. Put on one zero, their energies agreed within 0.13 meV per atom in nine of ten, but about one magnetic run in fifty ended in another state."}, "notes": ["The moments are spins alone, and a site's is that within a sphere whose radius is about 0.4 of its atom's shortest bond.", "A label such as Mn1 counts that element's sites, in the structure's order.", "The polarisation is averaged over about 0.1 eV.", "Moments that are too large can reverse the polarisation's sign, as they do in iron.", "r²SCAN puts the magnetic metals Cr, Fe and Co too low in energy beside many of their compounds, so one that has been made can seem unstable, most of all where that element is among its competing phases.", "In our tests r²SCAN made most magnetic metals' net moments too large, a few by over half. A weak moment can be several times too large, and even a large one may not be real.", "r²SCAN's large moments on Mn made several metals' volumes over 5% too large in our tests."], "caution": "Some of these results are doubtful; see the notes after them.", "structure": {"cell": {"a": 4.038, "c": 12.724}, "sites": [["Mn", "4c", 0, 0.5, 0], ["Mn", "4d", 0, 0.5, 0.25], ["Mn", "4e", 0, 0, 0.1302], ["Co", "4e", 0, 0, 0.3769]], "relaxed_in": "r²SCAN", "starting_structure": "a calculated one from the Alexandria database"}, "values": {"magnetic_order": "ferrimagnetic", "kind_of_order_is_decided_in_this_method": true, "net_moment_μB_per_formula_unit": 4.89, "magnetisation_T": 1.1, "site_moments_μB": {"Mn1": 3.49, "Mn2": 3.44, "Mn3": -3.51, "Co": 1.6}, "spin_polarisation_at_fermi_level_percent": 59, "list_of_orders": [{"order": "the ground state's order (spins opposed in all of the Mn2–Mn3 pairs at 2.57 Å, none of the Co–Mn2 pairs at 2.58 Å and none of the Co–Mn1 pairs at 2.62 Å)", "energy_meV_per_magnetic_atom": -191}, {"order": "spins opposed in half of the Mn2–Mn3 pairs at 2.57 Å, none of the Co–Mn2 pairs at 2.58 Å and none of the Co–Mn1 pairs at 2.62 Å", "energy_meV_per_magnetic_atom": -118}, {"order": "spins opposed in all of the Mn2–Mn3 pairs at 2.57 Å, none of the Co–Mn2 pairs at 2.58 Å and half of the Co–Mn1 pairs at 2.62 Å", "energy_meV_per_magnetic_atom": -98}, {"order": "parallel spins", "energy_meV_per_magnetic_atom": 0}]}, "ground_state": {"method": "r²SCAN", "program": "dft", "energy_above_hull_meV_per_atom": 71}, "notes_on_the_results": {"notes": ["By their coarse meshes of k-points, the list's energies can be several meV off.", "The crystal's relaxation moved far from the starting structure.", "Another structure of this formula, one from the Materials Project in space group Cmcm, lies 7 meV per atom below the crystal.", "Spins are opposed in all of the Mn2–Mn3 pairs at 2.53 Å and in none of the Co–Mn1 pairs at 2.56 Å.", "This is the lowest state found from 61 collinear starts. The list's distances and energies, per Mn or Co atom, are from rougher runs with fewer k-points, on the structure relaxed from parallel spins. With the two compared states relaxed and with the full k-points, this state lies 208 meV per Mn or Co atom below parallel spins. The list leaves out further states, from −93 up."]}}